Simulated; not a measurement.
{"formula": "Ni2MnSb", "space_group": "Fm-3m", "property": "surface energy and work function", "of": {"face": "(1 0 0)", "termination": "half a plane of Ni, with MnSb at 1.51 Å beneath it as cut"}, "method": {"name": "r²SCAN on a slab", "program": "dft", "known_error": "In our r²SCAN tests on four faces of Fe and Ni, work functions were 0.25 to 1.0 eV too low, and Fe's mean surface energy matched measurement; other magnets' are untested."}, "notes": ["The slab was started in the crystal's magnetic order, and no other was tried at the face.", "The surface stress is rough: in our test on one face of a metal, it went from 0.8 to 1.9 N/m with the mesh and the thickness.", "The moments are sizes, for each element's outermost atoms, however deep those lie. Each is within a sphere whose radius is about 0.4 of its atom's shortest bond, so a change in that bond at the face changes the value by that alone.", "The cut leaves half of one plane on each side, and a face that ends in a whole plane can have very different values.", "The cut breaks 22.0 Ni–Mn (2.61 Å), 22.0 Ni–Ni (3.01 Å), 22.0 Ni–Sb (2.61 Å) and 11.0 Mn–Sb (3.01 Å) bonds per nm², for the two new faces together.", "The slab is bare and stoichiometric. A learned potential (PET-OMat) chose its cut and starting positions, from which r²SCAN relaxed it. A reconstruction may have been missed, and no other thickness was tried.", "The values leave out spin–orbit coupling.", "The remaining notes are on the crystal's structure and ground state.", "r²SCAN can give a metal moments that are too large, or that the real one lacks, and can choose the wrong order."], "structure": {"cell": {"a": 6.029}, "sites": [["Ni", "8c", 0.25, 0.25, 0.25], ["Mn", "4a", 0, 0, 0], ["Sb", "4b", 0.5, 0.5, 0.5]], "relaxed_in": "r²SCAN", "starting_structure": "a measured one from the Crystallography Open Database", "slab": {"atoms": 32, "thickness_A": 12.1, "surface_cell": {"a": 4.26, "b": 8.53, "gamma": 90.0}}}, "values": {"surface_energy_J_per_m2": 1.46, "work_function_eV": 4.3, "tensile_surface_stress_averaged_over_directions_N_per_m": -0.8, "outer_atoms_move_out_from_slab_middle_A": {"Ni": -0.49}, "moment_within_spheres_of_topmost_atoms_μB": {"Mn": 3.82}, "their_moment_within_spheres_in_the_crystal_μB": {"Mn": 3.86}}, "ground_state": {"method": "r²SCAN", "program": "dft", "energy_above_hull_meV_per_atom": 109, "magnetic_order": "ferromagnetic"}, "notes_on_the_results": {"notes": ["Another cut of this face gives 1.41 J/m², as the mean of its two sides.", "Another cut of this face gives 1.42 J/m²."]}, "run_times": {"this_property": ["The learned potential PET-OMat, first guess at the structure, which DFT may not use (4 atoms): 7 s on 4 vCPUs (Intel Xeon).", "The learned potential PET-OMat, screening and relaxations of candidate slabs, 3 runs (at most 96 atoms): from 24 s (1 face) to 72 s (8 faces) on 16 vCPUs, summing to 2.3 min.", "r²SCAN relaxation in a fixed cell (20 atoms, 54 k-points, spin-polarised, cell with vacuum, 4 steps): 3.8 min on 4 vCPUs (Intel Xeon Platinum 8259CL).", "r²SCAN single point, 3 runs (spin-polarised): from 84 s (4 atoms, 3,627 k-points) to 2.7 min (20 atoms, 117 k-points, cell with vacuum) on 4 vCPUs, summing to 6.5 min.", "r²SCAN relaxation in a fixed cell, 5 runs (spin-polarised, cell with vacuum): from 26 s (12 atoms, 81 k-points, 5 steps) to 2.1 min (32 atoms, 45 k-points, 4 steps) on 16 vCPUs (AMD EPYC), summing to 5.4 min.", "r²SCAN single point, 6 runs (spin-polarised): from 18 s (12 atoms, 169 k-points, cell with vacuum) to 98 s (32 atoms, 91 k-points, cell with vacuum) on 16 vCPUs (AMD EPYC), summing to 6.2 min.", "r²SCAN single point, 2 runs (4 atoms, spin-polarised): 30 s (3,211 k-points) and 38 s (3,718 k-points) on 4 vCPUs (AMD EPYC).", "Together these used 4.5 vCPU-hours.", "These runs were for 6 cuts of its faces together."]}}